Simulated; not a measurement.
{"series": "Capture at the (-1/-2) level of Be_Si in 4H-SiC, alone and with a neighbouring defect", "what_changes": "the neighbour", "about": "These values are gathered from the members' own records, and the series may have further members that aren't given here. A pair of members is compared in the methods that have both. The methods disagree on it if two put it in opposite orders, each by more than any stated margin, and it's otherwise too close to tell if one is within that margin. Signs are counted likewise. A percentage is null where the mean size is within the margin. Agreement between methods doesn't show that they're right.", "quantities": [{"quantity": "the level above the valence band, in eV", "methods_and_checks": ["DFT, in supercells of 120 to 224 sites, with the screened hybrid HSE06, r²SCAN with 1/ε∞ of exact exchange (DD-r²SCAN), the middle-range hybrid HISS and plain r²SCAN. Each has its own band edges and its own curves, along the line between the two charges' minima. A small v is a vacancy. HSE06's levels passed their lab check, missing 55 measured ones, mostly in Si, Ge and GaN, by 0.13 eV on average (10% of the gap), while HISS's and r²SCAN's failed it. HSE06's differences within a host missed by 0.14 eV, nearly their own mean size, its only three in oxides were about 0.4 eV too shallow, and no gate oxide or silicon nitride was checked."], "members": [{"member": "Be_Si", "note": "It lies on the hexagonal site of Si. Its own record has further notes.", "HSE06": 1.13, "DD-r²SCAN": 1.31, "HISS": 1.48, "r²SCAN": 0.82}, {"member": "Be_Si–Be_Si", "note": "It lies on the hexagonal site of Si and the hexagonal site of Si. Its own record has further notes.", "DD-r²SCAN": 0.95, "HISS": 1.17}, {"member": "B_C–Be_Si", "note": "It lies on the hexagonal site of Si and the quasi-cubic site of C.", "HSE06": 2.07, "DD-r²SCAN": 2.11, "HISS": 2.4, "r²SCAN": 1.61}, {"member": "B_Si–Be_Si", "note": "It lies on the hexagonal site of Si and the hexagonal site of Si. Its own record has further notes.", "HSE06": 1.2, "DD-r²SCAN": 1.23, "HISS": 1.36, "r²SCAN": 0.85}, {"member": "Be_Si–Mg_Si", "note": "It lies on the hexagonal site of Si and the hexagonal site of Si. Its own record has further notes.", "HSE06": 1.13, "DD-r²SCAN": 1.29, "HISS": 1.39, "r²SCAN": 0.85}, {"member": "Be_Si–Ti_Si", "note": "It lies on the hexagonal site of Si and the quasi-cubic site of Si. Its own record has further notes.", "HSE06": 1.04, "DD-r²SCAN": 1.23, "HISS": 1.38, "r²SCAN": 0.75}, {"member": "Be_Si–V_Si", "note": "It lies on the hexagonal site of Si and the quasi-cubic site of Si.", "HSE06": 1.97, "DD-r²SCAN": 2.1, "HISS": 1.96, "r²SCAN": 1.85}, {"member": "Be_Si–Ga_Si", "note": "It lies on the hexagonal site of Si and the hexagonal site of Si. Its own record has further notes.", "HSE06": 0.87, "DD-r²SCAN": 0.92, "HISS": 0.98, "r²SCAN": 0.63}, {"member": "Be_Si–Ge_Si", "note": "It lies on the hexagonal site of Si and the hexagonal site of Si. Its own record has further notes.", "HSE06": 1.14, "DD-r²SCAN": 1.32, "HISS": 1.48}]}, {"quantity": "the mean of the two charges' relaxation energies, in eV", "methods_and_checks": ["DFT, in supercells of 120 to 224 sites, with the screened hybrid HSE06, r²SCAN with 1/ε∞ of exact exchange (DD-r²SCAN), the middle-range hybrid HISS and plain r²SCAN. Each has its own band edges and its own curves, along the line between the two charges' minima. A small v is a vacancy. These missed their lab check: 20 in HSE06, mostly in GaN, were too large by 0.17 eV on average (53% of their mean), as an offset and not a factor, though changes within a host were good to 28%."], "members": [{"member": "Be_Si", "note": "It lies on the hexagonal site of Si. Its own record has further notes. r²SCAN's rests on an extended curve.", "r²SCAN": 0.49}, {"member": "Be_Si–Be_Si", "note": "It lies on the hexagonal site of Si and the hexagonal site of Si. Its own record has further notes. HSE06's and DD-r²SCAN's rest on an extended curve.", "HSE06": 0.52, "DD-r²SCAN": 0.55, "HISS": 0.75, "r²SCAN": 0.27}, {"member": "B_C–Be_Si", "note": "It lies on the hexagonal site of Si and the quasi-cubic site of C.", "HISS": 0.69, "r²SCAN": 0.54}, {"member": "B_Si–Be_Si", "note": "It lies on the hexagonal site of Si and the hexagonal site of Si. Its own record has further notes.", "DD-r²SCAN": 0.55, "HISS": 0.74, "r²SCAN": 0.38}, {"member": "Be_Si–Mg_Si", "note": "It lies on the hexagonal site of Si and the hexagonal site of Si. Its own record has further notes.", "HSE06": 0.38, "DD-r²SCAN": 0.39, "r²SCAN": 0.25}, {"member": "Be_Si–Ti_Si", "note": "It lies on the hexagonal site of Si and the quasi-cubic site of Si. Its own record has further notes.", "HSE06": 0.55, "DD-r²SCAN": 0.61, "HISS": 0.77, "r²SCAN": 0.4}, {"member": "Be_Si–V_Si", "note": "It lies on the hexagonal site of Si and the quasi-cubic site of Si.", "HSE06": 0.39, "DD-r²SCAN": 0.39, "HISS": 0.43, "r²SCAN": 0.35}, {"member": "Be_Si–Ga_Si", "note": "It lies on the hexagonal site of Si and the hexagonal site of Si. Its own record has further notes.", "DD-r²SCAN": 0.29, "HISS": 0.41, "r²SCAN": 0.18}, {"member": "Be_Si–Ge_Si", "note": "It lies on the hexagonal site of Si and the hexagonal site of Si. Its own record has further notes.", "DD-r²SCAN": 0.64, "r²SCAN": 0.44}]}, {"quantity": "the classical barrier to capturing an electron, in eV, where the level is in the gap and the curves give one under 2.5", "methods_and_checks": ["DFT, in supercells of 120 to 224 sites, with the screened hybrid HSE06, r²SCAN with 1/ε∞ of exact exchange (DD-r²SCAN), the middle-range hybrid HISS and plain r²SCAN. Each has its own band edges and its own curves, along the line between the two charges' minima. A small v is a vacancy. These missed their lab check: half of 16 in HSE06 were 0.12 to 2.3 eV where the measured activation energy is under 0.09, so a high one doesn't show that the real capture is slow."], "members": [{"member": "Be_Si", "note": "It lies on the hexagonal site of Si. Its own record has further notes."}, {"member": "Be_Si–Be_Si", "note": "It lies on the hexagonal site of Si and the hexagonal site of Si. Its own record has further notes. HSE06's and HISS's rest on an extended curve."}, {"member": "B_C–Be_Si", "note": "It lies on the hexagonal site of Si and the quasi-cubic site of C.", "r²SCAN": 0.09}, {"member": "B_Si–Be_Si", "note": "It lies on the hexagonal site of Si and the hexagonal site of Si. Its own record has further notes. HISS's rests on an extended curve."}, {"member": "Be_Si–Mg_Si", "note": "It lies on the hexagonal site of Si and the hexagonal site of Si. Its own record has further notes. HSE06's is 1.5 to 2.5, by where the extension begins. DD-r²SCAN's, HISS's and r²SCAN's rest on an extended curve. In HSE06 the range of the electron's barrier includes an extension from a point at which two orbitals seem to mix, which tends to be too high."}, {"member": "Be_Si–Ti_Si", "note": "It lies on the hexagonal site of Si and the quasi-cubic site of Si. Its own record has further notes."}, {"member": "Be_Si–V_Si", "note": "It lies on the hexagonal site of Si and the quasi-cubic site of Si."}, {"member": "Be_Si–Ga_Si", "note": "It lies on the hexagonal site of Si and the hexagonal site of Si. Its own record has further notes. HSE06's is over 2.5."}, {"member": "Be_Si–Ge_Si", "note": "It lies on the hexagonal site of Si and the hexagonal site of Si. Its own record has further notes."}]}, {"quantity": "the classical barrier to capturing a hole, in eV, where the level is in the gap and the curves give one under 2.5", "methods_and_checks": ["DFT, in supercells of 120 to 224 sites, with the screened hybrid HSE06, r²SCAN with 1/ε∞ of exact exchange (DD-r²SCAN), the middle-range hybrid HISS and plain r²SCAN. Each has its own band edges and its own curves, along the line between the two charges' minima. A small v is a vacancy. These missed their lab check: half of 16 in HSE06 were 0.12 to 2.3 eV where the measured activation energy is under 0.09, so a high one doesn't show that the real capture is slow."], "members": [{"member": "Be_Si", "note": "It lies on the hexagonal site of Si. Its own record has further notes. HSE06's, DD-r²SCAN's and HISS's rest on an extended curve."}, {"member": "Be_Si–Be_Si", "note": "It lies on the hexagonal site of Si and the hexagonal site of Si. Its own record has further notes. HSE06's and r²SCAN's rest on an extended curve."}, {"member": "B_C–Be_Si", "note": "It lies on the hexagonal site of Si and the quasi-cubic site of C. HSE06's, DD-r²SCAN's and r²SCAN's rest on an extended curve."}, {"member": "B_Si–Be_Si", "note": "It lies on the hexagonal site of Si and the hexagonal site of Si. Its own record has further notes. HSE06's rests on an extended curve."}, {"member": "Be_Si–Mg_Si", "note": "It lies on the hexagonal site of Si and the hexagonal site of Si. Its own record has further notes. HSE06's, DD-r²SCAN's and HISS's rest on an extended curve."}, {"member": "Be_Si–Ti_Si", "note": "It lies on the hexagonal site of Si and the quasi-cubic site of Si. Its own record has further notes. HSE06's is not found, as the level stops moving. HISS's rests on an extended curve."}, {"member": "Be_Si–V_Si", "note": "It lies on the hexagonal site of Si and the quasi-cubic site of Si."}, {"member": "Be_Si–Ga_Si", "note": "It lies on the hexagonal site of Si and the hexagonal site of Si. Its own record has further notes. HSE06's is 0.3 to 0.6, by where the extension begins. r²SCAN's rests on an extended curve. In HSE06 the range of the hole's barrier includes an extension from a point at which two orbitals seem to mix, which tends to be too high."}, {"member": "Be_Si–Ge_Si", "note": "It lies on the hexagonal site of Si and the hexagonal site of Si. Its own record has further notes. HSE06's is 0.2 to 0.6, by where the extension begins. In HSE06 the range of the hole's barrier includes an extension from a point at which two orbitals seem to mix, which tends to be too high."}]}]}